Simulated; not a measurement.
{"formula": "La2MnNiSi4", "space_group": "Amm2", "property": "Bader charges", "method": {"name": "r²SCAN, with Bader's analysis of the density", "program": "our DFT code", "known_error": "In our tests on over 100 crystals, our DFT code's and VASP's mean charges of an element differed by 0.01 e in the median, and by about 0.3 e at most, in perchlorates, where our DFT code's match a calculation with all the electrons."}, "notes": ["Sites are numbered by element in the order of the structure's list, and are given only where an element's atoms differ by 0.05 e or more.", "A Bader charge is not an oxidation state: in a salt it's usually smaller, and in an alloy it also counts how the atoms share the space.", "Our own script averages the atoms' charges, and gives any maximum of the density on a bond between two like atoms of a non-metal or metalloid to those atoms.", "Electrons between the atoms, as in an electride, count as an atom's unless the density has a maximum there.", "The remaining notes are on the crystal's structure and ground state.", "r²SCAN can give a metal moments that are too large, or that the real one lacks, and can choose the wrong order."], "structure": {"cell": {"a": 4.127, "b": 4.245, "c": 17.173}, "sites": [["La", "2a", 0, 0, 0], ["La", "2b", 0.5, 0, 0.2074], ["Mn", "2a", 0, 0, 0.3528], ["Ni", "2b", 0.5, 0, 0.8546], ["Si", "2a", 0, 0, 0.6391], ["Si", "2a", 0, 0, 0.7834], ["Si", "2b", 0.5, 0, 0.4252], ["Si", "2b", 0.5, 0, 0.5672]], "relaxed_in": "r²SCAN", "starting_structure": "a calculated one from the Open Quantum Materials Database"}, "values": {"mean_charges_e": {"La": 1.44, "Mn": 0.37, "Ni": -0.44, "Si": -0.7}, "charges_of_unlike_sites_e": {"Si1": -0.81, "Si2": -0.6, "Si3": -0.62, "Si4": -0.78}, "mean_basin_volumes_Å3": {"La": 21.3, "Mn": 13.3, "Ni": 15.0, "Si": 19.9}}, "ground_state": {"method": "r²SCAN", "program": "our DFT code", "energy_above_hull_meV_per_atom": 42, "magnetic_order": "antiferromagnetic"}, "run_times": {"this_property": ["Our DFT code, r²SCAN single point with Bader charges (16 atoms, 288 k-points, spin-polarised): 76 s on 16 vCPUs (AMD EPYC)."]}}